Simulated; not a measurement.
{"formula": "VRh2Ir", "space_group": "Amm2", "property": "relaxed structure and formation energy", "method": {"name": "r²SCAN", "program": "dft", "known_error": "On alloys and other crystals with few anions or none in our tests, it missed measured formation enthalpies by 0.05 eV per atom and volumes by 1.5% on average. Its competing phases and elements may have used any of our builds. Put on one zero, their energies agreed within 0.13 meV per atom in nine of ten, but about one magnetic run in fifty ended in another state."}, "notes": ["A learned potential took the relaxation's first steps, and DFT finished it. No distortion of lower symmetry was looked for, except any that an order of spins or orbitals brings, so the crystal may be unstable against one.", "The values with spin–orbit coupling rest on a further run, with no atom moved. All the others leave it out.", "The hull is built from a list of measured and predicted phases of these elements, in the same method. Most of those were relaxed by a learned potential and then loosely by DFT, which in a few left the potential's cell as it was.", "In our tests the cohesive energies of 22 transition metals missed by 0.4 eV per atom on average, and a compound carries its elements' errors in proportion.", "The states at the Fermi level are averaged over about 0.1 eV.", "A label such as V1 counts that element's sites, in the structure's order.", "The formation energy is relative to bcc V, fcc Rh and fcc Ir.", "Our list of phases has no other structure of this formula, so none was compared."], "structure": {"cell": {"a": 4.298, "b": 5.402, "c": 9.326}, "sites": [["V", "2a", 0, 0, 0], ["V", "2b", 0.5, 0, 0.3316], ["Rh", "2a", 0, 0, 0.4982], ["Rh", "2b", 0.5, 0, 0.8326], ["Rh", "4d", 0, 0.249, 0.2503], ["Ir", "4e", 0.5, 0.2492, 0.0823]], "relaxed_in": "r²SCAN", "before_relaxation": {"source": "a calculated one from the Open Quantum Materials Database", "space_group": "Amm2", "cell": {"a": 4.322, "b": 5.432, "c": 9.385}, "sites": [["V", "2a", 0, 0, 0], ["V", "2b", 0.5, 0, 0.333], ["Rh", "2a", 0, 0, 0.4986], ["Rh", "2b", 0.5, 0, 0.8337], ["Rh", "4d", 0, 0.2484, 0.2506], ["Ir", "4e", 0.5, 0.2488, 0.0828]]}}, "values": {"formation_energy_eV_per_atom": -0.474, "energy_above_hull_meV_per_atom": 0, "cohesive_energy_eV_per_atom": 6.14, "band_gap_eV": 0.0, "states_at_fermi_level_per_eV_per_atom": 0.49, "unenhanced_sommerfeld_coefficient_mJ_per_K2_per_mol_of_atoms": 1.14, "density_g_per_cm3": 13.77, "volume_Å3_per_atom": 13.53, "magnetic_order": "none", "formation_energy_with_spin_orbit_eV_per_atom": -0.475, "band_gap_with_spin_orbit_eV": 0.0, "states_at_fermi_level_with_spin_orbit_per_eV_per_atom": 0.49, "dimensions_of_bonding": 3, "is_polar": true, "nearest_neighbours_Å": {"Rh–Rh": 2.65, "V–Ir": 2.65, "V–Rh": 2.65}, "neighbours": {"V1": "4 Ir at 2.65 Å and 8 Rh (2 at 2.66, 4 at 2.69 and 2 at 2.70 Å) [anticuboctahedron]", "V2": "8 Rh (6 at 2.65 and 2 at 2.70 Å) and 4 Ir (2 at 2.69 and 2 at 2.70 Å) [anticuboctahedron]", "Rh1": "4 V (2 at 2.65 and 2 at 2.70 Å), 4 Ir at 2.66 Å and 4 Rh (2 at 2.67 and 2 at 2.71 Å) [anticuboctahedron]", "Rh2": "4 Rh at 2.65 Å, 4 V (2 at 2.66 and 2 at 2.70 Å) and 4 Ir (2 at 2.69 and 2 at 2.70 Å) [anticuboctahedron]", "Rh3": "4 V (2 at 2.65 and 2 at 2.69 Å), 6 Rh at 2.65 to 2.71 Å and 2 Ir at 2.66 Å [anticuboctahedron]", "Ir": "4 V (2 at 2.65, 1 at 2.69 and 1 at 2.70 Å), 6 Rh (4 at 2.66, 1 at 2.69 and 1 at 2.70 Å) and 2 Ir at 2.69 and 2.71 Å [anticuboctahedron]"}, "shortest_distances_of_other_pairs_Å": {"V–V": 3.77}, "lowest_mixture_of_other_formulas": [{"formula": "VRh3", "space_group": "P6_3/mmc", "share_of_atoms": 0.667, "formation_energy_eV_per_atom": -0.424, "structure_is_from": "the Materials Project"}, {"formula": "VIr3", "space_group": "P6_3/mmc", "share_of_atoms": 0.333, "formation_energy_eV_per_atom": -0.554, "structure_is_from": "the Materials Project"}], "energy_above_that_mixture_meV_per_atom": -7}, "notes_on_the_results": {"notes": ["The VRh₃ in the mixture lies 9 meV per atom below a measured form, which is in space group Pm-3m (COD 1523066).", "The VIr₃ in the mixture lies 19 meV per atom below a measured form, which is in space group Pm-3m (COD 1538096).", "No lower state came from starting with parallel or opposed spins."]}, "run_times": {"relaxation_and_ground_state": ["The learned potential PET-OMat, first guess at the structure, which DFT may not use (8 atoms): 8 s on 4 vCPUs (AMD EPYC).", "r²SCAN single point, 8 runs (8 atoms): from 14 s (336 k-points, light settings) to 64 s (864 k-points) on 4 vCPUs (Intel Xeon), summing to 4.1 min.", "r²SCAN single point, 4 runs (16 atoms, spin-polarised, light settings): from 15 s to 37 s (both of those: 150 k-points) on 16 vCPUs (AMD EPYC), summing to 97 s.", "r²SCAN relaxation, 2 runs (8 atoms): 11 s (360 k-points, 5 steps) and 15 s (864 k-points, 3 steps) on 16 vCPUs (AMD EPYC).", "r²SCAN single point with band energies (8 atoms, 420 k-points, bands at 317 k-points): 11 s on 16 vCPUs (AMD EPYC).", "r²SCAN single point with density of states (8 atoms, 216 k-points, 1,728-point k-mesh for the density of states): 10 s on 16 vCPUs (AMD EPYC).", "r²SCAN+SOC single point with density of states (8 atoms, 216 k-points, 1,728-point k-mesh for the density of states): 32 s on 16 vCPUs (AMD EPYC).", "Together these used 64 vCPU-minutes."]}}